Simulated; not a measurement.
{"material": "La₅Si₃ on ZnO(0001)", "family": "contacts to zinc oxide and gallium oxide", "design": {"semiconductor": "ZnO", "face": "(0001)", "contact": "La5Si3"}, "name": "La₅Si₃ on ZnO(0001)", "semiconductor": "ZnO", "semiconductor_face": "(0001)", "contact": "La5Si3", "contact_structure": "relaxed from COD 1531377", "contact_space_group": "I4/mcm", "spin": "none, so any magnetic order is left out", "terminating_element": null, "segregated_element": null, "method": "Periodic cells of alternating semiconductor and contact, each with two interfaces and its own orientation of the contact, which takes the strain. The learned potential PET-MAD chose each cell's endings and arrangement. Our DFT code then relaxed all but the semiconductor's middle in r²SCAN (PAW, 480 eV). A barrier joins r²SCAN's Fermi level to the bulk's HSE06 band edges through the electrostatic potential in that middle, with spin–orbit coupling in the valence edge. It is the named face's, and the interface energy is the mean of that face's and the opposite one's. The interface energy is against the bulk semiconductor and the strained contact, whose strain energy is the learned potential's, at the chemical potentials given, which are in the middle of any range that is left free, and against the pure element for any added atoms. That with no reservoir has each cell at the potentials that favour it least, of those that the two crystals allow. A relaxation has settled once its forces are under 0.12 eV/Å and the next step promises under 0.03 eV, or once they are under 0.35 eV/Å and two steps have gained under 0.03 eV.", "check_against_measurements": {"summary": "This method failed its comparison with measurements on such contacts. Against published electron barriers of 28 contacts on ZnO and β-Ga₂O₃, it was 0.57 eV off (root mean square), and 0.28 eV too low on average. The difference between two contacts was 0.75 eV off, which is worse than the 0.25 eV of predicting none, as it makes barriers vary with the metal far more than measured ones do. Compounds and interface energies are unchecked. That comparison came before the search was made to favour stoichiometric faces, and a rerun of most of its cases was still worse than predicting none. The calculated gaps of ZnO and β-Ga₂O₃ are only 2.50 and 4.19 eV, against a measured 3.35 (as quoted in Allen's thesis, University of Canterbury, 2008) and 4.88 (as quoted by Mock et al., Physical Review B 96, 245205, 2017), so hole barriers are probably too low. So these values are this method's, and aren't known to be a real contact's.", "properties": {}}, "notes": ["on this polar face the barrier is rough, as the potential's slope in the semiconductor's middle is followed in a straight line to the face", "every interface is clean and at 0 K; the search lets the outer 3 to 4 Å of each crystal mix, which for a reactive metal can take up most or all of the contact, as that may be only 11 Å thick", "the search is short and can miss the lowest arrangement, and the barriers have no image lowering or band bending", "the k-mesh is shifted to leave out the zone's centre, so states at a band's very edge aren't sampled; a negative barrier means that the Fermi level lies in the band, and its size is rough", "VASP supplied the band edges' small steps from the k-mesh to the true extrema, and the spin–orbit shift", "in choosing the cells, any more or less O than a stoichiometric face has was priced at whichever end of the semiconductor's range of chemical potentials favours it least", "the search could add or remove outer atoms, so the element that meets the contact needn't be the one that usually ends this face"], "caution": "Some of these results are doubtful; see the notes after them.", "electron_barrier_eV": -1.03, "hole_barrier_eV": 3.52, "hse06_band_gap_eV": 2.5, "interface_energy_J_per_m2": -4.06, "interface_energy_with_no_reservoir_J_per_m2": -1.93, "values_are": "means over the cells", "cells_without_a_result": 0, "barrier_standard_error_eV": 0.27, "barrier_standard_error_is": "from the 0.27 eV by which such a contact's cells usually scatter", "chemical_potentials_against_the_elements_eV": {"Zn": -1.64, "O": -1.64, "La": -0.54, "Si": -0.9}, "cells": [{"contact_face": "(110)", "contact_strains_percent": [-1.6, -6.5], "area_angstrom2": 72.7, "formula": "La27O72Si13Zn62", "electron_barrier_eV": -1.03, "hole_barrier_eV": 3.52, "interface_energy_J_per_m2": -4.06, "rough_electron_barrier_at_the_opposite_face_eV": -0.14, "depth_of_the_deepest_atom_whose_bonding_differs_from_the_bulks_angstrom": 5.8, "k_mesh": [4, 4, 1], "largest_force_eV_per_angstrom": 0.074, "relaxation_settled": true, "thickest_mixed_layer_angstrom": 4.9, "contact_atoms": 40, "contact_atoms_over_3.6_angstrom_from_the_semiconductors": 19, "structure_from_the_learned_potential": {"lattice_angstrom": [[-1.619, 8.415, 0.0], [-8.097, -2.805, 0.0], [-2.945, 1.105, 38.033]], "species": ["Si", "La", "Si", "Si", "La", "O", "La", "La", "Zn", "O", "O", "O", "O", "O", "O", "O", "La", "La", "Zn", "Zn", "Zn", "Zn", "Zn", "O", "O", "O", "O", "O", "O", "O", "O", "Zn", "Zn", "Zn", "Zn", "Zn", "Zn", "Zn", "Zn", "O", "O", "O", "O", "O", "O", "O", "O", "Zn", "Zn", "Zn", "Zn", "Zn", "Zn", "Zn", "Zn", "O", "O", "O", "O", "O", "O", "O", "O", "Zn", "Zn", "Zn", "Zn", "Zn", "Zn", "Zn", "Zn", "O", "O", "O", "O", "O", "O", "O", "O", "Zn", "Zn", "Zn", "Zn", "Zn", "Zn", "Zn", "Zn", "O", "O", "O", "O", "O", "O", "O", "O", "Zn", "Zn", "Zn", "Zn", "Zn", "Zn", "Zn", "Zn", "O", "O", "O", "O", "O", "O", "O", "O", "Zn", "Zn", "Zn", "Zn", "Zn", "Zn", "Zn", "Zn", "Zn", "Zn", "Zn", "Zn", "Zn", "Zn", "O", "O", "O", "O", "Zn", "O", "Zn", "O", "O", "La", "O", "O", "La", "La", "O", "La", "La", "O", "O", "O", "O", "O", "Si", "La", "La", "O", "Si", "Si", "Si", "La", "La", "La", "La", "Si", "La", "La", "La", "Si", "Si", "La", "La", "La", "Si", "Si", "Si", "La", "La", "La", "La"], "cartesian_positions_angstrom": [[-7.372, 5.462, -15.454], [-3.329, 1.168, -14.378], [-3.395, 7.068, -13.962], [-6.526, 1.334, -14.076], [-1.61, 4.801, -13.083], [-1.96, 2.425, -13.014], [-8.004, -1.534, -12.837], [-5.513, 4.27, -12.588], [-5.492, 0.611, -12.13], [-3.406, 4.504, -11.592], [-3.844, -0.001, -11.142], [-5.413, 2.464, -11.057], [-9.367, 3.486, -11.069], [-6.648, -0.596, -11.061], [-6.686, 5.427, -11.101], [-1.025, 0.81, -10.833], [-3.521, 7.027, -10.622], [-3.134, 2.22, -10.562], [-1.091, 4.669, -9.939], [-8.012, 4.484, -10.129], [-5.066, -1.269, -10.137], [-6.778, 1.77, -9.953], [-8.221, -0.458, -9.921], [-1.659, 4.724, -8.092], [-3.271, 7.463, -8.279], [-8.106, 4.66, -8.226], [-4.855, -0.984, -8.241], [-3.217, 1.892, -8.21], [-4.824, 4.693, -8.246], [-6.444, 1.852, -8.051], [-8.083, -0.92, -8.053], [-1.67, 8.387, -7.567], [-4.827, 2.893, -7.536], [-8.087, 2.817, -7.43], [-3.246, 0.013, -7.568], [-6.411, 5.54, -7.549], [-3.318, 5.621, -7.484], [-1.644, 2.823, -7.436], [-6.414, -0.042, -7.44], [-6.46, -0.01, -5.501], [-8.094, 2.814, -5.503], [-3.241, 0.001, -5.601], [-4.849, 2.81, -5.56], [-6.483, 5.604, -5.578], [-0.006, -0.007, -5.594], [-1.623, 2.809, -5.5], [-3.246, 5.626, -5.528], [-8.093, -0.952, -4.901], [-1.633, 4.688, -4.887], [-4.832, -0.955, -4.898], [-6.457, 1.872, -4.898], [-8.104, 4.699, -4.898], [-3.243, 7.496, -4.903], [-3.254, 1.857, -4.899], [-4.867, 4.673, -4.9], [-8.097, -0.935, -2.929], [-1.619, 4.675, -2.929], [-4.858, -0.935, -2.929], [-6.478, 1.87, -2.929], [-8.097, 4.675, -2.929], [-3.239, 7.48, -2.929], [-3.239, 1.87, -2.929], [-4.858, 4.675, -2.929], [-6.478, 0.0, -2.296], [-8.097, 2.805, -2.296], [-3.239, 0.0, -2.296], [-4.858, 2.805, -2.296], [-6.478, 5.61, -2.296], [0.0, 0.0, -2.296], [-1.619, 2.805, -2.296], [-3.239, 5.61, -2.296], [-6.478, 0.0, -0.316], [-8.097, 2.805, -0.316], [-3.239, 0.0, -0.316], [-4.858, 2.805, -0.316], [-6.478, 5.61, -0.316], [0.0, 0.0, -0.316], [-1.619, 2.805, -0.316], [-3.239, 5.61, -0.316], [-8.097, -0.935, 0.316], [-1.619, 4.675, 0.316], [-4.858, -0.935, 0.316], [-6.478, 1.87, 0.316], [-8.097, 4.675, 0.316], [-3.239, 7.48, 0.316], [-3.239, 1.87, 0.316], [-4.858, 4.675, 0.316], [-8.097, -0.935, 2.296], [-1.619, 4.675, 2.296], [-4.858, -0.935, 2.296], [-6.478, 1.87, 2.296], [-8.097, 4.675, 2.296], [-3.239, 7.48, 2.296], [-3.239, 1.87, 2.296], [-4.858, 4.675, 2.296], [-6.478, 0.0, 2.929], [-8.097, 2.805, 2.929], [-3.239, 0.0, 2.929], [-4.858, 2.805, 2.929], [-6.478, 5.61, 2.929], [0.0, 0.0, 2.929], [-1.619, 2.805, 2.929], [-3.239, 5.61, 2.929], [-6.449, 0.039, 4.936], [-8.03, 2.828, 4.939], [-3.242, 0.001, 4.921], [-4.885, 2.78, 4.963], [-6.506, 5.591, 4.98], [-0.002, -0.08, 4.915], [-1.601, 2.806, 4.98], [-3.344, 5.652, 4.916], [-7.989, -1.016, 5.395], [-1.639, 4.815, 5.291], [-4.852, -0.951, 5.306], [-6.495, 1.883, 5.744], [-8.09, 4.639, 5.666], [-3.263, 7.505, 5.718], [-3.302, 1.842, 5.538], [-4.905, 4.621, 5.576], [-1.286, 2.814, 7.144], [-9.026, 3.089, 8.584], [-0.036, 0.613, 7.654], [-3.422, 5.811, 7.685], [-2.76, -0.281, 7.984], [-4.681, 2.631, 8.233], [-2.982, 1.765, 7.581], [-8.247, 4.964, 7.651], [-1.816, 4.666, 7.278], [-6.346, 1.816, 7.709], [-6.786, 0.047, 8.285], [-4.922, 4.548, 7.652], [-6.477, 5.5, 8.419], [-4.626, -0.908, 8.708], [-1.105, 0.304, 9.307], [-1.757, 2.354, 10.082], [-7.061, 0.139, 10.328], [-6.539, 4.704, 10.351], [-7.263, 2.492, 10.945], [-8.893, 5.61, 10.663], [-4.17, 2.372, 10.223], [-4.304, 4.684, 11.12], [-4.714, -0.111, 10.94], [-4.918, 6.763, 12.056], [-9.149, 3.86, 12.214], [-1.434, 4.028, 11.749], [-0.972, 1.06, 11.959], [-6.096, -1.47, 12.365], [-1.608, 5.214, 12.984], [-7.88, -0.195, 13.271], [-3.241, 7.73, 13.464], [-3.269, -1.308, 15.057], [-5.591, 2.606, 13.486], [-1.591, 1.668, 15.674], [-7.552, -2.378, 15.612], [-3.319, 4.085, 15.162], [-6.45, 5.811, 13.901], [-4.637, 0.616, 15.769], [-8.05, 3.0, 15.631], [-5.48, 3.595, 17.151], [-3.365, 7.476, 17.301], [-7.724, -0.136, 17.748], [-7.685, 5.368, 18.301], [-1.35, 5.289, 18.463], [-4.588, -0.346, 18.718], [-2.934, 2.465, 18.517], [-6.475, 2.043, 19.484], [-4.406, 5.457, 19.447], [-0.57, 0.903, 20.076], [-6.422, 4.408, 21.418], [-4.379, 3.126, 21.357], [-5.961, -1.249, 21.589], [-1.388, 3.617, 21.41], [-1.391, 6.73, 21.464], [-3.281, 0.287, 21.544]]}, "structure_relaxed_in_r2scan": {"lattice_angstrom": [[-1.619, 8.415, 0.0], [-8.097, -2.805, 0.0], [-2.968, 1.038, 38.192]], "species": ["Si", "La", "Si", "Si", "La", "O", "La", "La", "Zn", "O", "O", "O", "O", "O", "O", "O", "La", "La", "Zn", "Zn", "Zn", "Zn", "Zn", "O", "O", "O", "O", "O", "O", "O", "O", "Zn", "Zn", "Zn", "Zn", "Zn", "Zn", "Zn", "Zn", "O", "O", "O", "O", "O", "O", "O", "O", "Zn", "Zn", "Zn", "Zn", "Zn", "Zn", "Zn", "Zn", "O", "O", "O", "O", "O", "O", "O", "O", "Zn", "Zn", "Zn", "Zn", "Zn", "Zn", "Zn", "Zn", "O", "O", "O", "O", "O", "O", "O", "O", "Zn", "Zn", "Zn", "Zn", "Zn", "Zn", "Zn", "Zn", "O", "O", "O", "O", "O", "O", "O", "O", "Zn", "Zn", "Zn", "Zn", "Zn", "Zn", "Zn", "Zn", "O", "O", "O", "O", "O", "O", "O", "O", "Zn", "Zn", "Zn", "Zn", "Zn", "Zn", "Zn", "Zn", "Zn", "Zn", "Zn", "Zn", "Zn", "Zn", "O", "O", "O", "O", "Zn", "O", "Zn", "O", "O", "La", "O", "O", "La", "La", "O", "La", "La", "O", "O", "O", "O", "O", "Si", "La", "La", "O", "Si", "Si", "Si", "La", "La", "La", "La", "Si", "La", "La", "La", "Si", "Si", "La", "La", "La", "Si", "Si", "Si", "La", "La", "La", "La"], "cartesian_positions_angstrom": [[-7.351, 5.452, -15.455], [-3.261, 1.244, -14.391], [-3.31, 7.178, -13.918], [-6.531, 1.374, -14.039], [-1.606, 4.79, -13.152], [-1.911, 2.421, -12.934], [-7.915, -1.53, -12.826], [-5.58, 4.339, -12.604], [-5.409, 0.617, -12.197], [-3.436, 4.529, -11.626], [-3.812, 0.003, -11.123], [-5.457, 2.552, -11.047], [-9.298, 3.413, -11.021], [-6.597, -0.29, -10.853], [-6.894, 5.559, -11.204], [-0.893, 0.764, -10.82], [-3.469, 7.042, -10.697], [-3.175, 2.247, -10.631], [-1.134, 4.587, -9.954], [-8.056, 4.544, -10.12], [-5.055, -1.233, -10.124], [-6.694, 1.586, -9.999], [-8.293, -0.484, -9.874], [-1.657, 4.741, -8.073], [-3.274, 7.455, -8.288], [-8.105, 4.662, -8.217], [-4.856, -0.98, -8.215], [-3.219, 1.905, -8.246], [-4.845, 4.682, -8.214], [-6.483, 1.826, -8.096], [-8.095, -0.935, -7.998], [-1.684, 8.367, -7.562], [-4.849, 2.867, -7.568], [-8.089, 2.816, -7.442], [-3.232, 0.025, -7.595], [-6.421, 5.548, -7.536], [-3.329, 5.628, -7.494], [-1.66, 2.837, -7.442], [-6.425, -0.056, -7.425], [-6.462, -0.013, -5.486], [-8.093, 2.811, -5.507], [-3.242, 0.005, -5.613], [-4.858, 2.8, -5.577], [-6.487, 5.603, -5.562], [-0.013, -0.016, -5.58], [-1.633, 2.81, -5.5], [-3.256, 5.623, -5.524], [-8.103, -0.955, -4.906], [-1.637, 4.692, -4.893], [-4.827, -0.952, -4.9], [-6.462, 1.872, -4.897], [-8.108, 4.695, -4.898], [-3.254, 7.493, -4.904], [-3.261, 1.858, -4.904], [-4.868, 4.662, -4.906], [-8.097, -0.935, -2.929], [-1.619, 4.675, -2.929], [-4.858, -0.935, -2.929], [-6.478, 1.87, -2.929], [-8.097, 4.675, -2.929], [-3.239, 7.48, -2.929], [-3.239, 1.87, -2.929], [-4.858, 4.675, -2.929], [-6.478, 0.0, -2.296], [-8.097, 2.805, -2.296], [-3.239, 0.0, -2.296], [-4.858, 2.805, -2.296], [-6.478, 5.61, -2.296], [0.0, 0.0, -2.296], [-1.619, 2.805, -2.296], [-3.239, 5.61, -2.296], [-6.478, 0.0, -0.316], [-8.097, 2.805, -0.316], [-3.239, 0.0, -0.316], [-4.858, 2.805, -0.316], [-6.478, 5.61, -0.316], [0.0, 0.0, -0.316], [-1.619, 2.805, -0.316], [-3.239, 5.61, -0.316], [-8.097, -0.935, 0.316], [-1.619, 4.675, 0.316], [-4.858, -0.935, 0.316], [-6.478, 1.87, 0.316], [-8.097, 4.675, 0.316], [-3.239, 7.48, 0.316], [-3.239, 1.87, 0.316], [-4.858, 4.675, 0.316], [-8.097, -0.935, 2.296], [-1.619, 4.675, 2.296], [-4.858, -0.935, 2.296], [-6.478, 1.87, 2.296], [-8.097, 4.675, 2.296], [-3.239, 7.48, 2.296], [-3.239, 1.87, 2.296], [-4.858, 4.675, 2.296], [-6.478, 0.0, 2.929], [-8.097, 2.805, 2.929], [-3.239, 0.0, 2.929], [-4.858, 2.805, 2.929], [-6.478, 5.61, 2.929], [0.0, 0.0, 2.929], [-1.619, 2.805, 2.929], [-3.239, 5.61, 2.929], [-6.426, 0.0, 4.922], [-8.019, 2.759, 4.938], [-3.208, 0.004, 4.911], [-4.85, 2.772, 4.956], [-6.46, 5.574, 4.962], [0.078, -0.093, 4.843], [-1.597, 2.812, 4.981], [-3.326, 5.684, 4.914], [-8.006, -1.022, 5.35], [-1.656, 4.829, 5.408], [-4.803, -0.965, 5.247], [-6.452, 1.85, 5.749], [-8.051, 4.599, 5.619], [-3.186, 7.523, 5.723], [-3.276, 1.827, 5.6], [-4.846, 4.624, 5.621], [-1.219, 2.828, 7.198], [-9.172, 3.188, 8.547], [0.007, 0.542, 7.523], [-3.595, 5.749, 8.113], [-2.366, -0.231, 8.002], [-4.672, 2.578, 8.268], [-2.932, 1.77, 7.612], [-8.284, 4.789, 7.587], [-1.908, 4.638, 7.361], [-6.213, 1.6, 7.661], [-6.951, -0.007, 8.384], [-5.019, 4.468, 7.625], [-6.57, 5.328, 8.486], [-5.666, -1.353, 9.171], [-0.947, 0.488, 9.277], [-1.796, 2.44, 10.15], [-7.411, 0.33, 10.421], [-6.544, 4.601, 10.427], [-7.4, 2.558, 11.024], [-8.89, 5.746, 10.702], [-4.238, 2.371, 10.229], [-4.343, 4.724, 11.221], [-4.786, -0.07, 10.903], [-4.987, 6.852, 12.045], [-9.268, 3.918, 12.277], [-1.707, 4.149, 11.851], [-1.045, 1.146, 11.999], [-6.154, -1.351, 12.402], [-1.736, 5.332, 13.083], [-7.967, -0.121, 13.312], [-3.35, 7.837, 13.535], [-3.466, -1.233, 15.028], [-5.72, 2.555, 13.599], [-1.608, 1.724, 15.799], [-7.556, -2.304, 15.689], [-3.411, 4.136, 15.207], [-6.544, 5.856, 13.919], [-4.626, 0.659, 15.876], [-8.173, 2.957, 15.75], [-5.507, 3.606, 17.263], [-3.23, 7.626, 17.569], [-7.689, -0.144, 17.921], [-7.651, 5.452, 18.35], [-1.31, 5.298, 18.677], [-4.552, -0.315, 18.873], [-2.911, 2.576, 18.566], [-6.428, 2.102, 19.624], [-4.424, 5.482, 19.498], [-0.593, 0.875, 20.188], [-6.357, 4.483, 21.637], [-4.324, 3.209, 21.539], [-5.982, -1.23, 21.776], [-1.315, 3.575, 21.605], [-1.352, 6.695, 21.573], [-3.279, 0.32, 21.677]]}}], "notes_on_the_results": {"notes": ["in cell 1 one or more of the contact's atoms have at least four O neighbours, as in their oxide, which the mixed layer's thickness can miss; the barrier is that of this reacted interface", "in cell 1 the two interfaces together hold much more O than the semiconductor's formula gives, as the search could add and remove atoms; a real contact with less O to draw on could have another barrier", "at electron barriers under 0.37 eV the Fermi level is inside r²SCAN's own conduction band, whose electrons may hold the barrier up", "in its cell the two crystals have mixed, so the interface isn't abrupt: the barrier there is that of the mixed layer found, and not of the contact's own crystal and face, and the interface energy includes the heat of that reaction, as far as this thin cell and short search let it go", "the search could add or remove atoms at the chemical potentials given, as if from a reservoir, and the interface energy includes what that gained; had the two crystals been their only source, with pure elements left over, the same cells would give −1.93 J/m², or less if those elements reacted in turn"]}, "run_times": ["structure search with the learned potential PET-MAD (174 atoms): 721 s on 16 vCPUs (AMD EPYC).", "r²SCAN relaxation in our DFT code (174 atoms): 429 s on 16 vCPUs (AMD EPYC).", "r²SCAN single point in our DFT code (174 atoms): 1,270 s on 16 vCPUs (AMD EPYC)."]}